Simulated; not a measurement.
{"formula": "La2MnScSe6", "space_group": "P2_1/c", "property": "orbital make-up of the electronic states", "method": {"name": "r²SCAN+rVV10, with Löwdin's projections of the states", "program": "our DFT code", "known_error": "In our tests on 61 crystals, our DFT code and VASP agreed within 0.05 eV on a centre and 1 point on a share nine times in ten, but another choice of orbitals often changes a share by 10 to 60% of itself, and typically moves a centre by 0.1 eV, or by 0.3 for an early metal's d and 0.7 for a metal's p."}, "notes": ["Our DFT code projects the states on free atoms' orbitals, made orthogonal by Löwdin's method, and our own script averages over energy, so counts and shares are approximate.", "A shell's centre is the mean energy of the middle 80% of its filled states, over all its element's atoms, and its marks are the means around their 10% and 90% points. Its count includes its share of the bonds, so a formally empty shell has one too.", "Energies are from the Fermi level, and states are counted down to −12 eV, or −17 for La 5d, Sc 3d and Se 4p. A shell may have gaps between its marks, so its centre is a mean and needn't be a level. Weight in a distant band can pull a mark far out, and the centre too.", "Densities of states are of both spins, and are converged to about 5%, except beside narrow peaks and in dips. Those at the Fermi level are averaged over about 0.1 eV, so beside a steep edge they take in its tail.", "The rest of the states lies in shells that aren't named, such as most elements' outer s, or in no orbital, as between the atoms. Most metals' empty p shells aren't projected on, so their neighbours' counts and shares take in part of that weight.", "The d shells of La and Sc are wide enough to take in part of the neighbours' states, so their weight in the filled states and at the Fermi level can be too high.", "The f shell of La is empty in the free atom, so its count is mixed in from other states, and its weight in the filled states and at the Fermi level depends much on the projection.", "These states are calculated without spin–orbit coupling, which would split Se 4p.", "The remaining notes are on the crystal's structure and ground state.", "r²SCAN+rVV10 can give a metal moments that are too large, or that the real one lacks, and can choose the wrong order."], "caution": "The crystal's structure or ground state is in some doubt; see the notes after the results.", "structure": {"cell": {"a": 6.68, "b": 7.591, "c": 11.767, "beta": 124.15}, "sites": [["La", "4e", 0.2037, 0.109, 0.7477], ["Mn", "2a", 0, 0, 0], ["Sc", "2d", 0.5, 0, 0.5], ["Se", "4e", 0.1185, 0.181, 0.4444], ["Se", "4e", 0.2688, 0.6777, 0.4481], ["Se", "4e", 0.3602, 0.0228, 0.2408]], "relaxed_in": "r²SCAN+rVV10", "starting_structure": "a calculated one from the Alexandria database"}, "values": {"filled_shells": {"La 5d": {"electrons_per_atom": 1.8, "centre_eV": null, "lower_mark_eV": null, "upper_mark_eV": -1.2}, "La 4f": {"electrons_per_atom": 0.2, "centre_eV": -1.54, "lower_mark_eV": -3.2, "upper_mark_eV": -0.6}, "Mn 3d": {"electrons_per_atom": 5.3, "centre_eV": -3.33, "lower_mark_eV": -4.3, "upper_mark_eV": -1.4}, "Sc 3d": {"electrons_per_atom": 1.7, "centre_eV": null, "lower_mark_eV": null, "upper_mark_eV": -1.0}, "Se 4p": {"electrons_per_atom": 4.7, "centre_eV": -2.38, "lower_mark_eV": -4.2, "upper_mark_eV": -0.8}}, "states_at_the_fermi_level_per_eV_per_atom": 0.034, "mean_states_per_eV_per_atom_in_ranges_from_the_fermi_level": {"−1.5 to 0 eV": 0.66, "−0.3 to 0 eV": 0.24, "0 to 0.3 eV": 0.13, "0 to 1.5 eV": 0.068}, "shares_at_the_fermi_level_percent": {"Se 4p": 67, "Mn 3d": 18, "Sc 3d": 6, "La 5d": 3, "La 4f": 2, "the rest": 4}, "states_at_the_fermi_level_per_eV_per_atom_of_its_element": {"La 5d": 0.005, "La 4f": 0.003, "Mn 3d": 0.061, "Sc 3d": 0.022, "Se 4p": 0.037}}, "ground_state": {"method": "r²SCAN+rVV10", "program": "our DFT code", "energy_above_hull_meV_per_atom": 38, "magnetic_order": "antiferromagnetic", "kind_of_order_is_decided_in_this_method": false}, "notes_on_the_results": {"notes": ["Part of La 5d lies far down, among the s bands, which pull its lower mark down to −11.8 eV, and can pull its centre too, which comes out at −3.47 eV, so neither is given as a value.", "Part of Sc 3d lies far down, among the s bands, which pull its lower mark down to −8.7 eV, and can pull its centre too, which comes out at −2.63 eV, so neither is given as a value.", "Within 1.5 eV of the Fermi level the density of states, per eV and atom and averaged over about 0.1 eV, is highest (1.05) at the lower end of that range. Unaveraged, it is under 0.002, as in a gap or a very light band, from about +0.53 to +1.42 eV.", "The remaining notes are on the crystal's structure and ground state.", "The magnetic order is undecided, since the lowest states are too close to rank with confidence.", "The ground state's bands, in r²SCAN+rVV10, touch or overlap only slightly, and that functional can close a real gap."]}, "run_times": {"this_property": ["Our DFT code, r²SCAN+rVV10 single point with density of states (40 atoms, 4×4×4 k-mesh, 7×7×7 k-mesh for the density of states, spin-polarised): 18 min on 16 vCPUs (AMD EPYC)."]}}